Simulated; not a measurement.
{"film": "Rh", "face": "Rh(111)", "precursor": "Rh(hfac)(CO)2", "co_reactants": ["H2O"], "abbreviations": {"Hhfac": "hexafluoroacetylacetone (enol), C5H2O2F6", "hfac": "hexafluoroacetylacetonate, C5HO2F6"}, "about": "A calculated cycle of thermal atomic layer deposition (ALD), in growth on one face of the film itself, so it says nothing of nucleation on another material. Its values are calculated, and use a measurement only where they say so. The precursor and the process may never have been tried, and volatility wasn't calculated. * marks an adsorbed species, (g) a gas and (s) a solid. Formulas show which atoms are joined, and no multiple bonds.", "caveat": "In rev-vdW-DF2's tests of this slab with Cl, CO and an adatom, a finer k-mesh than the energies' moved an energy of adsorption by up to 0.01 eV (0.6%), a wider cell (where the site was the same) by 0.04 eV (2.1%), and more held layers by 0.06 eV (3.0%), where the percentages are of those energies' mean size. The clean slab has no moment in rev-vdW-DF2, but r²SCAN+rVV10 has a magnetic state that is 3 meV an atom lower, which isn't used.", "series": ["Thermal ALD on Rh(111) with H2O, in which the metal's precursor changes", "Thermal ALD on Rh(111) from Rh(hfac)(CO)2, in which the co-reactant changes", "Thermal ALD from Rh(hfac)(CO)2 and H2O, in which the film or its face changes"], "conditions": "Rh(hfac)(CO)2 at 10 Pa for 2 s, then H2O at 100 Pa for 10 s, each followed by 5 s in vacuum.", "method": {"slab": "The slab was cut from the crystal at rev-vdW-DF2's lattice (a = 3.811 Å), and is 6.6 Å thick, with its lowest 50% of atoms held.", "dft": "Plane-wave PAW DFT in our DFT code. Each adsorbed fragment and each step was calculated alone on a slab about 11 to 14 Å wide. Learned potentials proposed poses and paths, and rev-vdW-DF2 gave the structures and the adsorbates' harmonic vibrations. r²SCAN+rVV10, optB88-vdW and RPBE are single points on those. optB88-vdW is close kin to rev-vdW-DF2, so their agreement shows little. RPBE has no dispersion, and can leave a molecule unbound on those structures, which acts as a false barrier to its landing, so its kinetics means little for bulky precursors.", "network": "The steps were listed by rule: the loss of each ligand, the scissions of small fragments, chosen transfers of H and of ligands, and the ways to volatile products. A step outside that list may be faster. A metal complex or silane that any of our cycles doses is taken only in the pose in which it lands, even where a step makes it on the face. Some have a form that is lower by 0.2 to about 2 eV, so such a step can be far too slow. A larger ligand breaks down only by the one or two routes that a rough search with the learned potential PET-MAD found easiest, and takes H in one order. That choice matters: for one Ru precursor, adding other cycles' carbon fragments cut the growth 7 to 600 times, and the precursor's own deposition thousands of times.", "rates": "Harmonic transition-state theory, on the adsorbates' own modes less a saddle's lowest, with those under 50 cm⁻¹ raised to that, and ideal gases with their full entropy. There's no tunnelling, and equivalent paths count once. Diffusion and a molecule's landing in its adsorbed state are assumed to have no barrier. An atom joins or leaves a solid, with no barrier, as a bare adatom. On a flat face a lone one usually lies well above the solid, so the last ligand may leave more easily at a real step or island. A metal atom can also do so with one of the face's O, as at a kink, and in a further run with one halogen. Either can give etching, which may or may not be real. Where DFT's layers of a compound film's own elements, or of Al or Zn, gather into islands, atoms also pass straight between those and the solids, which can speed etching as well as growth, though a step's values are a lone adatom's. Other atoms first have to leave theirs.", "simulation": "Our own mean-field rate equations, with 15 sites a nm² and nothing fitted to measurements, ran from the clean face for up to 100 cycles. Residues can go on building up for thousands, so even a growth that isn't marked as still changing may later fall, or stop. By-products never return, one with a metal, Si or B but no C or H leaves no faster than its vapour pressure in that functional allows (where it isn't also a reactant, and the calculated solids and 100 Pa of O2 can make it up; RPBE's is often many powers of ten above the others', and can give false etching), and the face keeps its structure. In a cycle, residues stay on top and block the face, and a solid that their chemical potentials favour is only noted. The precursor was also run by itself, on the steps that all its cycles on this face share, and once more with its metal's carbides, nitrides, oxides and phosphides free to grow and one atomic layer of the film within reach. Any carbon of its own can also become graphite, with no barrier, in a third such run, and in no other. In those three its own O, and its N except on a nitride, are crowded as its other fragments are. No other solid has a surface of its own, so the model can miss the growth of an oxide that ends a real window. The cycles ended sooner only where they repeated exactly, or were very slow to integrate. Any others are marked as still changing if their deposit varied by over 5% plus 0.005 atoms a nm² in the last 30, unless they swing. A swing's mean can depend on the time steps. Bare foreign adatoms that are under 1e-20 a site name no solid, unless the face also holds islands of them, or bare carbon chains.", "crowding": "A fragment's binding weakens as in DFT's layers of it, or of one with the same two or more atoms other than H, and steeply beyond the densest, which a small cell can make too sharp for a large ligand. Any other, and NH3, is raised by the layer's spreading pressure times its van der Waals footprint, and if it's volatile by at most its binding. Any attraction in DFT's layers is left out, unless single atoms gather into islands. A gas with a calculated vapour pressure counts as volatile above 1e-4 Pa, a sharp switch that can itself start or stop the growth. Only this cycle's own layers lend their curves, so another cycle on this face may crowd the same fragment differently. A molecule that may lie on top of the layer takes almost no room, so one that evaporates slowly can pile up past a layer. A metal complex's saddle is raised as its reactants are, and any other by the mean of its two sides. There are no hydrogen bonds between unlike species, so NH3 and H2O are hindered too much. In 5678 of our rev-vdW-DF2 calculations of a fragment or a saddle in a layer of another, made after this rule was chosen, the mean rise was 0.52 eV, and 0.80 eV by this rule, whose mean error was 0.50 eV (77% of the rises' mean size). 40% of those layers were of O, CO, Cl or F, and 75% on pure metals. A full layer can jam, since a step's products need their whole size in it, which can give a false lack of growth. Growth can be very sensitive to those sizes: making one residue 7% smaller cut one cycle's a hundredfold, and giving fragments that differ only in H their own sizes, in place of one, moved some onsets by over 200 K, in several functionals alike. The model also assumes that H crowds only H, that bare metal atoms crowd only each other, that a co-reactant's own O, N, halogen, Si, B, Al or Zn species crowd only each other (but for O beside a halide or oxide precursor), and that all the rest crowd each other. In DFT's layers those groups do crowd each other. The assumption stands in for a real layer's defects and for reactions on top of it, so the groups' amounts can add up to more than a real face holds. One further run has a single group. Where a layer was calculated in two cells, and its lone fragment binds more strongly in the wider one than in the narrower, that gain is left out, as is any smaller repulsion."}, "checks_against_measurements": ["This model missed our pass mark against published processes (70% of each outcome right, and temperatures within 50 K, better than guessing their median and 75% in order). So did an earlier version, whose cases guided its changes. It ran at its own doses, on flat faces, and is fitted to no case, but wasn't built blind to any. Growth counted, self-limited or not, at any temperature that the paper tried, unless one foreign solid stayed favoured. The figures are rev-vdW-DF2's. Its new cases are too few for a pass. Of 6 processes that grew the metal, it grew it in 3, but all of those are just old cases with one more dose. In 6 that grew an oxide or a nitride, it grew no metal, but nothing else either. For 7 precursors, its temperatures of decomposition were a mean 219 K from the published ones (42% of the absolute temperature; +162 K with its sign), or 120 K (23%; +40 K) if their carbon can become graphite, against 85 K for guessing their median. Many of the published ones are only upper bounds, and one is disputed. On the old cases, which are no test of the changes, it grew the metal in 19 of the 24 that did (RPBE in 4, and rev-vdW-DF2 in 2 if every adsorbate crowds every other), and wrongly in 3 of the 11 that didn't. It was off by 78 K (16%; +58 K) in 18 lowest reported temperatures of growth, against 47 K for guessing, and by 267 K (50%; +255 K) in 8 of decomposition, or 126 K (24%; +37 K) with graphite, against 86 K. Temperatures outside 50 to 650 °C count as those ends, and without graphite 9 of the 15 precursors didn't decompose below 650 °C. Most of the processes that grew the metal burn the ligands of Ru, Rh or Ir, and none confirms the model's growth from a chloride, or of a silicide or an aluminide.", "Against the tabulated enthalpies of 26 whole reactions of 12 precursors (halides, carbonyls and RuO₄), for each molecule of precursor, the mean absolute error was 1.57 eV (47% of the mean size) in rev-vdW-DF2, 1.59 (47%) in r²SCAN+rVV10, 1.94 (57%) in optB88-vdW and 1.76 (52%) in RPBE. Every one was too far uphill in every method, so the methods' spread doesn't show this error. VASP repeated three of them in all but RPBE, and was a further 0.05 to 0.36 eV uphill (2% to 13% of the error). In rev-vdW-DF2, 93 differences between them of over 0.3 eV (5.1 on average) were 15% off, and 95% had the right sign. So rev-vdW-DF2 missed our pass mark (0.5 eV and 15%). For 3 that burn two precursors' ligands, the mean absolute error was 5.53 eV (8.9% of the mean size) in rev-vdW-DF2, 4.46 (7.1%) in r²SCAN+rVV10, 5.67 (9.1%) in optB88-vdW and 4.88 (7.8%) in RPBE. So rev-vdW-DF2 missed our pass mark (the same).", "Against 15 barriers of small molecules on Ru, Rh, Ir and NiAl, derived from measurements (three are those of functionals that match molecular beams, one of them RPBE), the mean absolute error was 0.41 eV (46% of the mean size) in rev-vdW-DF2, 0.50 (55%) in r²SCAN+rVV10, 0.35 (39%) in optB88-vdW and 0.16 (18%) in RPBE. On average rev-vdW-DF2 put the 7 from the gas 0.56 eV (77%) too low, the 5 splittings on the surface 0.29 eV (31%) too low and the 3 recombinations 0.28 eV (22%) too high. In rev-vdW-DF2, 29 differences between them of over 0.2 eV (0.87 on average) were 58% off, and 86% had the right sign. So rev-vdW-DF2 missed our pass mark (0.2 eV and 25%, with differences under 50% off and 85% right in sign). RPBE met it. Trends between faces are barely tested. No measured case had a halogen, a precursor or a large ligand, or was on Mo or a silicide.", "Against 9 binding energies of H, O and small molecules on Ru, Rh and Ir, derived from measurements, the mean absolute error was 0.33 eV (29% of the mean size) in rev-vdW-DF2, 0.49 (43%) in r²SCAN+rVV10, 0.33 (29%) in optB88-vdW and 0.29 (25%) in RPBE. In rev-vdW-DF2, all of them were too strong. RPBE's error is mostly that of NH₃ and two alkanes, which it binds too weakly or not at all. In rev-vdW-DF2, 7 differences between them of over 0.2 eV (0.61 on average) were 25% off, and 100% had the right sign. So rev-vdW-DF2 missed our pass mark (0.2 eV and 25%, with differences under 50% off and 85% right in sign). Trends between faces are barely tested. No measured case had a halogen, a precursor or a large ligand, or was on Mo or a compound."], "this_network": {"fragments": 57, "steps": {"with a saddle": 85, "with an estimated top": 1, "dropped, since a fragment of theirs falls apart by itself": 1}, "layers": 12}, "how_steps_are_given": "Each functional's list is the reaction energy and the barrier (electronic, in eV), and log10 of the rate constant per second at 200, 300 and 400 °C. All are for the bare face, and count from reactants that lie apart, so crowding changes them. A rate is the constant times each reactant's coverage, and a landing's is for one site at its dose's pressure. The bonds and the prefactor are rev-vdW-DF2's, and the prefactor goes with the electronic barrier at 300 °C. The lists of fastest steps rank only scissions, chosen transfers and desorption, and not additions or most other reverse steps, which may be faster.", "cycle": {"simulation": "rev-vdW-DF2's at 350 °C", "outcome": "self-limited growth", "its last cycle's balance for each Rh atom, to two figures, without traces but with side reactions, which an endless supply of gas can make huge": "Rh(hfac)(CO)2(g) + 6 H2O(g) → Rh(s) + 0.71 CF3CHO(g) + 3.7 CO2(g) + 1.9 CO(g) + 4.2 H2(g) + 3.9 HF(g)", "route": "One closed route along that cycle's net flows, for one unit of Rh. Others run beside it, so its net reaction needn't be the balance.", "net": {"reaction": "Rh(hfac)(CO)2(g) + 7 H2O(g) → Rh(s) + CF3CHO(g) + 5 CO2(g) + 11/2 H2(g) + 3 HF(g)", "electronic energy, and free energy at 200, 300 and 400 °C with each gas at 1 bar, in eV": {"rev-vdW-DF2": [0.62, -4.36, -5.16, -5.98], "r²SCAN+rVV10": [1.38, -3.61, -4.41, -5.22], "optB88-vdW": [0.46, -4.53, -5.33, -6.14], "RPBE": [-0.12, -5.11, -5.91, -6.73]}, "agreement": "The functionals agree on the sign at 300 °C, where they differ by up to 1.50 eV, or 29% of its mean size.", "by_other_methods": {"about": "Enthalpy at 298 K, partly from measurement. The gases and the solid's free atoms are in each method, in Gaussians, with rev-vdW-DF2's vibrations. The atoms condense by their elements' measured enthalpies of sublimation (CRC Handbook, 2000), and a compound forms from its elements in rev-vdW-DF2. It has no spin–orbit coupling, whose lowering of a heavy atom would put deposition further downhill. No rate or simulation uses it. Against the tabulated enthalpies of 12 reductions of gaseous halides and oxides by H₂, the mean absolute error was 0.46 eV (20% of the mean size) in ωB97M-V, 0.55 (23%) in ωB97M(2) and 0.35 (15%) in CCSD(T). So ωB97M-V missed our pass mark (0.5 eV and 15%). On the 26 reactions by which the slabs' methods were checked, the mean absolute error was 0.72 eV (21% of the mean size) in ωB97M-V, 0.85 (25%) in ωB97M(2) and 0.32 (9.4%) in CCSD(T). On the 3 that burn ligands, the mean absolute error was 1.68 eV (2.7% of the mean size) in ωB97M-V, 1.68 (2.7%) in ωB97M(2) and 0.32 (2.1%) in CCSD(T) (on the 1 that gave a value). No scored case had Rh or Ir.", "enthalpy_at_25_°C_eV": {"CCSD(T)": 0.24, "ωB97M-V": 0.02, "ωB97M(2)": 0.18}}}, "doses": [{"dose": "Rh(hfac)(CO)2", "sum": "Rh(hfac)(CO)2(g) + 3 O* → Rh(s) + CF3CHO(g) + 1/2 CF3* + 3 CO2(g) + 3/2 CF*", "steps": [{"step": "Rh(hfac)(CO)2(g) → Rh(hfac)(CO)2*", "rev-vdW-DF2": [-3.38, 0.0, 3.6, 3.6, 3.5], "r²SCAN+rVV10": [-4.25, 0.0, 3.6, 3.6, 3.5], "optB88-vdW": [-3.41, 0.0, 3.6, 3.6, 3.5], "RPBE": [-0.41, 0.0, 1.5, 0.8, 0.3]}, {"step": "Rh(hfac)(CO)2* → Rh(hfac)(CO)* + CO*", "rev-vdW-DF2": [0.09, 0.4, 9.3, 10.0, 10.6], "r²SCAN+rVV10": [0.2, 0.44, 8.9, 9.7, 10.3], "optB88-vdW": [0.09, 0.38, 9.5, 10.2, 10.7], "RPBE": [-0.15, 0.27, 10.7, 11.2, 11.6], "bonds_at_the_saddle": "Rh–C 2.93 Å", "log10_prefactor": 13.5}, {"step": "Rh(hfac)(CO)* → Rh(CO)* + hfac*", "rev-vdW-DF2": [0.21, 5.8, 7.0, 7.9], "r²SCAN+rVV10": [0.14, 0.6, 6.5, 7.6, 8.3], "optB88-vdW": [0.28, 0.72, 5.1, 6.4, 7.4], "RPBE": [0.25, 0.81, 4.2, 5.7, 6.7], "bonds_at_the_saddle": "Rh–O 2.77 Å", "log10_prefactor": 12.8}, {"step": "hfac* → CHC(CF3)O* + CF3CO*", "rev-vdW-DF2": [-0.02, 0.72, 6.4, 7.7, 8.6], "r²SCAN+rVV10": [-0.02, 0.78, 5.7, 7.1, 8.1], "optB88-vdW": [0.06, 0.77, 5.8, 7.2, 8.2], "RPBE": [-0.26, 0.6, 7.7, 8.8, 9.5], "bonds_at_the_saddle": "C–C 1.93 Å", "log10_prefactor": 14.0}, {"step": "CHC(CF3)O* → CC(CF3)O* + H*", "rev-vdW-DF2": [-0.05, 0.52, 8.6, 9.4, 10.0], "r²SCAN+rVV10": [-0.11, 0.52, 8.7, 9.5, 10.0], "optB88-vdW": [0.02, 0.59, 7.9, 8.8, 9.5], "RPBE": [-0.01, 0.57, 8.1, 9.0, 9.6], "bonds_at_the_saddle": "C–H 1.61 Å", "log10_prefactor": 14.0}, {"step": "CC(CF3)O* → CF3CO* + C*", "rev-vdW-DF2": [-0.1, 0.69, 6.0, 7.2, 8.1], "r²SCAN+rVV10": [-0.23, 0.67, 6.2, 7.4, 8.2], "optB88-vdW": [-0.08, 0.71, 5.8, 7.0, 7.9], "RPBE": [0.02, 0.7, 5.9, 7.1, 8.0], "bonds_at_the_saddle": "C–C 2.03 Å", "log10_prefactor": 13.3}, {"step": "CF3CO* + H* → CF3CHO*", "rev-vdW-DF2": [0.45, 0.7, 4.9, 6.3, 7.2], "r²SCAN+rVV10": [0.49, 0.74, 4.5, 5.9, 6.9], "optB88-vdW": [0.36, 0.69, 5.0, 6.3, 7.3], "RPBE": [0.43, 0.67, 5.2, 6.5, 7.4], "bonds_at_the_saddle": "C–H 1.38 Å", "log10_prefactor": 12.4}, {"step": "CF3CHO* → CF3CHO(g)", "rev-vdW-DF2": [1.24, 1.24, 5.6, 7.7, 9.2], "r²SCAN+rVV10": [1.63, 1.63, 1.5, 4.4, 6.4], "optB88-vdW": [1.29, 1.29, 5.1, 7.4, 8.9], "RPBE": [0.15, 0.15, 13.0, 13.1, 13.1], "log10_prefactor": 18.7}, {"step": "CF3CO* → CF3* + CO*", "rev-vdW-DF2": [-0.88, 1.38, -0.8, 1.7, 3.5], "r²SCAN+rVV10": [-0.92, 1.41, -1.0, 1.5, 3.3], "optB88-vdW": [-0.89, 1.4, -0.9, 1.6, 3.4], "RPBE": [-0.99, 1.37, -0.7, 1.8, 3.6], "bonds_at_the_saddle": "C–C 2.02 Å", "log10_prefactor": 13.9}, {"step": "CF3* → CF2* + F*", "times": "1/2", "rev-vdW-DF2": [-0.09, 0.35, 9.2, 9.8, 10.3], "r²SCAN+rVV10": [-0.21, 0.34, 9.3, 9.9, 10.3], "optB88-vdW": [-0.09, 0.34, 9.3, 9.9, 10.4], "RPBE": [0.11, 0.45, 8.1, 8.9, 9.5], "bonds_at_the_saddle": "C–F 1.94 Å", "log10_prefactor": 12.9}, {"step": "Rh(CO)* → Rh* + CO*", "rev-vdW-DF2": [0.14, 0.35, 9.2, 9.9, 10.3], "r²SCAN+rVV10": [0.17, 0.31, 9.6, 10.2, 10.6], "optB88-vdW": [0.18, 0.34, 9.3, 9.9, 10.4], "RPBE": [0.25, 0.42, 8.5, 9.3, 9.8], "bonds_at_the_saddle": "Rh–C 2.54 Å", "log10_prefactor": 12.9}, {"step": "CF2* → CF* + F*", "times": "1/2", "rev-vdW-DF2": [-0.68, 0.38, 9.0, 9.7, 10.2], "r²SCAN+rVV10": [-0.83, 0.38, 9.0, 9.7, 10.2], "optB88-vdW": [-0.67, 0.36, 9.2, 9.8, 10.3], "RPBE": [-0.57, 0.43, 8.5, 9.2, 9.8], "bonds_at_the_saddle": "F–C 1.85 Å", "log10_prefactor": 13.0}, {"step": "CO* + O* → CO2*", "times": "3", "rev-vdW-DF2": [0.95, 1.43, -2.1, 0.6, 2.5], "r²SCAN+rVV10": [1.12, 1.54, -3.2, -0.3, 1.7], "optB88-vdW": [0.86, 1.39, -1.6, 1.0, 2.9], "RPBE": [0.38, 1.36, -1.2, 1.3, 3.1], "bonds_at_the_saddle": "O–C 1.78 Å", "log10_prefactor": 13.2}, {"step": "CO2* → CO2(g)", "times": "3", "rev-vdW-DF2": [0.17, 0.17, 12.3, 12.4, 12.5], "r²SCAN+rVV10": [0.27, 0.27, 11.3, 11.6, 11.8], "optB88-vdW": [0.23, 0.23, 11.7, 11.9, 12.1], "RPBE": [-0.11, 0.0, 13.0, 13.1, 13.1], "log10_prefactor": 14.0}, {"step": "C* + F* → CF*", "rev-vdW-DF2": [-0.44, 1.05, 1.6, 3.5, 4.9], "r²SCAN+rVV10": [-0.21, 1.28, -0.8, 1.5, 3.2], "optB88-vdW": [-0.41, 1.06, 1.5, 3.4, 4.8], "RPBE": [-0.61, 0.95, 2.6, 4.4, 5.6], "bonds_at_the_saddle": "C–F 1.92 Å", "log10_prefactor": 12.8}, {"step": "Rh* → Rh(s)", "reaction_energy_eV": {"rev-vdW-DF2": -1.55, "r²SCAN+rVV10": -1.62, "optB88-vdW": -1.47, "RPBE": -1.36}}]}, {"dose": "H2O", "sum": "1/2 CF3* + 7 H2O(g) + 3/2 CF* → 2 CO2(g) + 11/2 H2(g) + 3 HF(g) + 3 O*", "steps": [{"step": "CF3* → CF2* + F*", "times": "1/2", "values": "as above"}, {"step": "CF2* → CF* + F*", "times": "1/2", "values": "as above"}, {"step": "H2O(g) → H2O*", "times": "7", "rev-vdW-DF2": [-0.5, 0.0, 5.3, 5.2, 5.2], "r²SCAN+rVV10": [-0.64, 0.0, 5.3, 5.2, 5.2], "optB88-vdW": [-0.51, 0.0, 5.3, 5.2, 5.2], "RPBE": [-0.08, 0.0, 3.7, 3.8, 3.9]}, {"step": "CF* → C* + F*", "times": "2", "rev-vdW-DF2": [0.44, 1.49, -2.4, 0.3, 2.2], "r²SCAN+rVV10": [0.21, 1.49, -2.4, 0.3, 2.2], "optB88-vdW": [0.41, 1.47, -2.2, 0.5, 2.4], "RPBE": [0.61, 1.56, -3.2, -0.3, 1.7], "bonds_at_the_saddle": "C–F 1.92 Å", "log10_prefactor": 13.4}, {"step": "CO2* → CO2(g)", "times": "2", "values": "as above"}, {"step": "H2* → H2(g)", "times": "11/2", "rev-vdW-DF2": [0.47, 0.47, 9.4, 10.2, 10.7], "r²SCAN+rVV10": [0.65, 0.65, 7.4, 8.6, 9.3], "optB88-vdW": [0.39, 0.39, 10.3, 10.9, 11.3], "RPBE": [0.22, 0.22, 12.0, 12.3, 12.6], "log10_prefactor": 14.3}, {"step": "OH* + F* → HF* + O*", "times": "3", "rev-vdW-DF2": [-0.08, 0.0, 13.0, 13.1, 13.1], "r²SCAN+rVV10": [0.18, 0.18, 12.1, 12.1, 12.1], "optB88-vdW": [-0.05, 0.0, 13.0, 13.1, 13.0], "RPBE": [-0.43, 0.0, 13.0, 13.1, 13.1], "bonds_at_the_saddle": "F–H 1.19 Å, H–O 1.21 Å", "log10_prefactor": 13.1}, {"step": "HF* → HF(g)", "times": "3", "rev-vdW-DF2": [0.19, 0.19, 11.6, 11.8, 12.0], "r²SCAN+rVV10": [0.25, 0.25, 11.0, 11.3, 11.5], "optB88-vdW": [0.21, 0.21, 11.4, 11.6, 11.8], "RPBE": [0.05, 0.05, 13.0, 13.0, 13.0], "log10_prefactor": 13.5}, {"step": "H2O* + O* → 2 OH*", "times": "7", "rev-vdW-DF2": [0.26, 0.37, 8.8, 9.2, 9.6], "r²SCAN+rVV10": [0.11, 0.37, 8.7, 9.2, 9.5], "optB88-vdW": [0.26, 0.38, 8.7, 9.2, 9.5], "RPBE": [0.53, 0.53, 6.8, 7.7, 8.5], "bonds_at_the_saddle": "O–H 1.32 Å, H–O 1.14 Å", "log10_prefactor": 12.5}, {"step": "OH* → H* + O*", "times": "11", "rev-vdW-DF2": [-0.29, 1.0, 4.3, 5.8, 6.9], "r²SCAN+rVV10": [-0.29, 1.11, 3.1, 4.8, 6.1], "optB88-vdW": [-0.25, 1.05, 3.8, 5.4, 6.6], "RPBE": [-0.3, 0.97, 4.6, 6.1, 7.1], "bonds_at_the_saddle": "O–H 1.36 Å", "log10_prefactor": 14.6}, {"step": "C* + O* → CO*", "times": "2", "rev-vdW-DF2": [-0.96, 1.84, -6.1, -2.7, -0.3], "r²SCAN+rVV10": [-0.79, 2.03, -8.2, -4.4, -1.8], "optB88-vdW": [-1.0, 1.84, -6.1, -2.7, -0.3], "RPBE": [-1.24, 1.8, -5.7, -2.4, 0.0], "bonds_at_the_saddle": "C–O 1.86 Å", "log10_prefactor": 13.5}, {"step": "CO* + O* → CO2*", "times": "2", "values": "as above"}, {"step": "2 H* → H2*, with no saddle by assumption", "times": "11/2", "note": "Many starts of H2* fell apart as they relaxed on the learned potential PET-MAD, so the simulation lets it split and rejoin with no saddle, beside any path that has one. DFT didn't test that.", "reaction_energy_eV": {"rev-vdW-DF2": 0.57, "r²SCAN+rVV10": 0.62, "optB88-vdW": 0.53, "RPBE": 0.53}}]}]}, "competing_reactions": {"fastest_steps_of_each_reactant_and_ligand": {"Rh(hfac)(CO)2*": [{"step": "Rh(hfac)(CO)2* → Rh(hfac)(CO)* + CO*", "values": "as above"}, {"step": "Rh(hfac)(CO)2* → Rh(CO)2* + hfac*", "rev-vdW-DF2": [0.13, 0.87, 3.9, 5.5, 6.6], "r²SCAN+rVV10": [0.09, 0.89, 3.7, 5.3, 6.4], "optB88-vdW": [0.23, 0.9, 3.6, 5.2, 6.4], "RPBE": [0.11, 0.88, 3.8, 5.4, 6.5], "bonds_at_the_saddle": "Rh–O 2.37 Å", "log10_prefactor": 13.1}, {"step": "Rh(hfac)(CO)2* → Rh(CF3C(O)CC(CF3)O)(CO)2* + H*", "rev-vdW-DF2": [0.29, 1.36, 0.4, 2.7, 4.3], "r²SCAN+rVV10": [0.29, 1.48, -0.8, 1.7, 3.5], "optB88-vdW": [0.41, 1.49, -0.9, 1.6, 3.4], "RPBE": [0.26, 1.28, 1.3, 3.4, 5.0], "bonds_at_the_saddle": "C–H 1.58 Å", "log10_prefactor": 14.7}, {"step": "Rh(hfac)(CO)2* → Rh(hfac)(CO)2(g)", "rev-vdW-DF2": [3.38, 3.38, -16.6, -10.3, -5.9], "r²SCAN+rVV10": [4.25, 4.25, -25.9, -17.9, -12.4], "optB88-vdW": [3.41, 3.41, -16.9, -10.5, -6.1], "RPBE": [0.41, 0.41, 13.0, 13.1, 13.1], "log10_prefactor": 19.5}], "H2O*": [{"step": "H2O* + F* → HF* + OH*", "rev-vdW-DF2": [0.18, 0.19, 11.5, 11.8, 12.0], "r²SCAN+rVV10": [0.29, 0.29, 10.7, 11.2, 11.4], "optB88-vdW": [0.21, 0.21, 11.3, 11.6, 11.8], "RPBE": [0.1, 0.16, 11.9, 12.1, 12.3], "bonds_at_the_saddle": "O–H 2.06 Å, H–F 0.95 Å", "log10_prefactor": 13.5}, {"step": "H2O* → H2O(g)", "rev-vdW-DF2": [0.5, 0.5, 10.1, 10.8, 11.3], "r²SCAN+rVV10": [0.64, 0.64, 8.6, 9.6, 10.2], "optB88-vdW": [0.51, 0.51, 10.0, 10.7, 11.2], "RPBE": [0.08, 0.08, 13.0, 13.1, 13.1], "log10_prefactor": 15.2}, {"step": "hfac* + H2O* → Hhfac* + OH*", "rev-vdW-DF2": [0.04, 0.17, 9.4, 9.6, 9.7], "r²SCAN+rVV10": [-0.04, 0.14, 9.7, 9.9, 10.0], "optB88-vdW": [0.06, 0.17, 9.4, 9.6, 9.8], "RPBE": [0.25, 0.34, 7.6, 8.1, 8.5], "bonds_at_the_saddle": "O–H 1.41 Å, O–H 1.07 Å", "log10_prefactor": 11.1}], "CO*": [{"step": "CO* → CO(g)", "rev-vdW-DF2": [2.1, 2.1, -5.7, -1.9, 0.7], "r²SCAN+rVV10": [2.3, 2.3, -7.8, -3.7, -0.8], "optB88-vdW": [2.0, 2.0, -4.6, -1.0, 1.5], "RPBE": [1.58, 1.58, -0.2, 2.7, 4.6], "log10_prefactor": 16.6}, {"step": "CO* → C* + O*", "rev-vdW-DF2": [0.96, 2.8, -16.9, -11.8, -8.2], "r²SCAN+rVV10": [0.79, 2.83, -17.2, -12.1, -8.4], "optB88-vdW": [1.0, 2.84, -17.4, -12.2, -8.5], "RPBE": [1.24, 3.04, -19.5, -13.9, -10.0], "bonds_at_the_saddle": "C–O 1.86 Å", "log10_prefactor": 12.8}], "hfac*": [{"step": "hfac* + H2O* → Hhfac* + OH*", "values": "as above"}, {"step": "hfac* → CHC(CF3)O* + CF3CO*", "values": "as above"}, {"step": "hfac* → CF3C(O)CC(CF3)O* + H*", "rev-vdW-DF2": [0.19, 0.84, 6.0, 7.4, 8.3], "r²SCAN+rVV10": [0.27, 0.91, 5.3, 6.8, 7.8], "optB88-vdW": [0.23, 0.94, 5.0, 6.5, 7.6], "RPBE": [-0.14, 0.83, 6.2, 7.5, 8.4], "bonds_at_the_saddle": "C–H 1.66 Å", "log10_prefactor": 14.8}]}, "the_precursor_alone": {"about": "One dose and purge of the precursor on the clean face at 400 °C, in rev-vdW-DF2's simulation.", "gases_given_off_less_taken_up_per_nm2": {"CO(g)": 10, "Rh(hfac)(CO)2(g)": -3.1, "CF3CHO(g)": 2.0, "HF(g)": 0.38, "H2(g)": 0.37}, "left_on_each_nm2": {"CF*": 5.8, "F*": 2.0, "CF3*": 1.5}, "one_of_its_routes": "Rh(hfac)(CO)2(g) → Rh(s) + CF3CHO(g) + 1/2 CF3* + 3 CO(g) + 3/2 CF*", "steps": [{"step": "Rh(hfac)(CO)2(g) → Rh(hfac)(CO)2*", "values": "as above"}, {"step": "Rh(hfac)(CO)2* → Rh(hfac)(CO)* + CO*", "values": "as above"}, {"step": "Rh(hfac)(CO)* → Rh(CO)* + hfac*", "values": "as above"}, {"step": "hfac* → CF3C(O)CC(CF3)O* + H*", "values": "as above"}, {"step": "CF3C(O)CC(CF3)O* → CC(CF3)O* + CF3CO*", "rev-vdW-DF2": [-0.26, 0.64, 6.4, 7.5, 8.3], "r²SCAN+rVV10": [-0.39, 0.61, 6.8, 7.8, 8.5], "optB88-vdW": [-0.15, 0.74, 5.4, 6.7, 7.6], "RPBE": [-0.13, 0.85, 4.2, 5.6, 6.7], "bonds_at_the_saddle": "C–C 1.95 Å", "log10_prefactor": 13.1}, {"step": "CC(CF3)O* → CF3CO* + C*", "values": "as above"}, {"step": "CF3CO* + H* → CF3CHO*", "values": "as above"}, {"step": "CF3CHO* → CF3CHO(g)", "values": "as above"}, {"step": "CF3CO* → CF3* + CO*", "values": "as above"}, {"step": "CF3* → CF2* + F*", "times": "1/2", "values": "as above"}, {"step": "Rh(CO)* → Rh* + CO*", "values": "as above"}, {"step": "CF2* → CF* + F*", "times": "1/2", "values": "as above"}, {"step": "CO* → CO(g)", "times": "3", "values": "as above"}, {"step": "C* + F* → CF*", "values": "as above"}, {"step": "Rh* → Rh(s)", "values": "as above"}]}, "by_thermodynamics": {"about": "Each reactant's most favourable overall reaction by itself or with the film, whatever its rate, among the calculated solids and this network's gases, by rev-vdW-DF2's free energy at 300 °C.", "Rh(hfac)(CO)2": {"reaction": "Rh(hfac)(CO)2(g) → RhF3(s) + 4 C(s) + CHF3(g) + 2 CO2(g)", "electronic energy, and free energy at 200, 300 and 400 °C with each gas at 1 bar, in eV": {"rev-vdW-DF2": [-2.44, -3.49, -3.69, -3.89], "r²SCAN+rVV10": [-2.92, -3.97, -4.17, -4.37], "optB88-vdW": [-2.77, -3.82, -4.02, -4.22], "RPBE": [-1.55, -2.6, -2.8, -3.0]}, "agreement": "The functionals agree on the sign at 300 °C, where they differ by up to 1.37 eV, or 37% of its mean size."}, "H2O": "none"}, "decomposition_in_the_gas": {"method": "Single points in Gaussian bases in our DFT code, on PBE0-D3(BJ) structures, for the single steps that a search with the learned potential OrbMol-v2 found likeliest. Saddles have transition-state theory's rates, and bonds that break without one a ceiling, from rejoining at every collision. The rates are for 10 Pa of the vapour in 100 Pa of N2, and are forward ones alone, so less is lost where the products rejoin. Surfaces, chains and routes of several steps aren't counted, and can be far faster. Against 5 measured rates of silanes' and aluminium alkyls' eliminations at high pressure, the rates were off by a mean factor of 18.1 in ωB97M-V, 19.8 in PBE0-D3(BJ) and 86.0 in r²SCAN-D4. As free-energy barriers, in ωB97M-V, 8 differences between them of over 0.2 eV (0.68 on average) were 29% off, and 100% had the right sign. So ωB97M-V missed our pass mark (tenfold, with differences under 50% off and 85% right in sign). No transition metal's rate was checked, nor the slowing at low pressure. These rates aren't in the simulation.", "Rh(hfac)(CO)2": {"fastest_at_400_°C": "Rh(hfac)(CO)2 → Rh(hfac)(CO) + CO", "log10 of a ceiling on the calculated channels' forward rate per second at 200, 300 and 400 °C": {"ωB97M-V": [-3.6, 0.2, 2.9], "PBE0-D3(BJ)": [-6.6, -2.2, 0.8], "r²SCAN-D4": [-8.3, -3.6, -0.4], "ωB97M(2)": [-6.4, -2.1, 1.0], "CCSD(T)": [-5.9, -1.6, 1.3]}}, "H2O": {"fastest_at_400_°C": "H2O → OH + H", "log10 of a ceiling on the calculated channels' forward rate per second at 200, 300 and 400 °C": {"ωB97M-V": [-45.4, -36.0, -29.4], "PBE0-D3(BJ)": [-44.1, -35.0, -28.5], "r²SCAN-D4": [-44.1, -34.9, -28.5], "ωB97M(2)": [-45.7, -36.3, -29.6], "CCSD(T)": [-45.7, -36.3, -29.6]}}}}, "simulated_growth": {"about": "Simulated every 25 °C. Growth is the metal's atoms a nm² in the last cycle, and counts from 0.15. It's unlimited, as in chemical vapour deposition, if it's over 30 or if a dose of the precursor by itself still deposits over a quarter as much after 200 to 1,900 s of it, on the shared steps, which lack any traps or routes that this cycle's add. That deposit may then still be changing, by tenfold or more. What one reactant deposits otherwise is named at about that share, and etching is a net loss of the metal. Such rates assume an endless supply of gas. Self-limited growth needn't be saturated, since the cycle may clear the residues that stop a reactant by itself. A window is where growth is self-limited, the metal's share of the deposit is within 9 at.% of the film's, the precursor doesn't go on depositing with its residues, and no foreign solid is named. One is named only if it's favoured at the end of every dose (in unlimited growth, of the precursor's), among the elements and the incomplete set of compounds, nearly all binary, that were calculated. The face also has to hold over one atom a nm² of each of its foreign elements, even if only in whole ligands, so a solid may be favoured within a window too. Of several, the one that gains most for each of its atoms is named, though another may be more stable. All four functionals put every checked deposition from a halide, a carbonyl or RuO4 too far uphill, by about half of its enthalpy's mean size, so a lack of growth, or etching, may be false even where they agree.", "doubt": "The precursor's carbon has no sink in the model's main runs, so any that stays shuts the face, and limits the growth by assumption. A lack of deposition by the precursor alone, or a window's upper end, is therefore no sign that it's stable. In the other limit, if its carbon can also become graphite with no barrier, which may be too easy, the precursor alone still stops up to 650 °C in rev-vdW-DF2. Other residues, or fragments that don't reach bare C, can still shut the face, so that is no sign of stability either. Whether rev-vdW-DF2 has a window rests on which adsorbates are assumed to crowd each other.", "rev-vdW-DF2": {"outcomes": {"50 to 175 °C": "no growth of Rh, with solid C favoured", "200 to 250 °C": "self-limited growth, with solid C favoured", "275 to 650 °C": "self-limited growth"}, "°C": [100, 150, 200, 250, 300, 350, 400], "Rh in a cycle": [0.016, 0, 0.45, 1.5, 3.5, 3.2, 3.0], "Rh from the precursor alone, with no sink for its carbon": [0, 0, 0, 0, 0, 0, 0], "Rh from the precursor alone, if its residues can form solids, and its carbon graphite, with no barrier": [0, 0, 0, 0, 0, 0, 0], "still_changing_in_the_last_cycle": "100 °C", "earlier_cycles_that_did_grow_where_the_last_doesn't,_if_ten_or_more": {"125 °C": 16}, "C left in broken ligands by its first dose": [6.3, 7.3, 10, 12, 7.9, 7.4, 7.3], "at_175_°C_where_the_cycles_give_no_growth": {"left_on_each_nm2": {"O*": 7.9, "CC(CF3)O*": 3.0, "CH*": 1.6, "CHC*": 0.17}, "most_limiting_step": "CF3CO* + H* → CF3CHO*, in the dose and purge of H2O. Its barrier on the bare face is 0.70 eV. Made ten times faster both ways, it raises the growth a few cycles later from 0.042 to 0.32, the most of 26 tried that pile up no residue. Over the last 20 of 200 more cycles the mean growth is 0.082 with that haste, and 0.043 without."}}, "r²SCAN+rVV10": {"outcomes": {"50 to 200 °C": "no growth of Rh, with solid C favoured", "225 °C": "self-limited growth, with solid C favoured", "250 °C": "no growth of Rh, with solid C favoured", "275 to 300 °C": "self-limited growth, with solid C favoured", "325 to 650 °C": "self-limited growth"}, "°C": [100, 150, 200, 250, 300, 350, 400], "Rh in a cycle": [0.035, 0, 0.08, 0.052, 2.7, 3.7, 3.4], "Rh from the precursor alone, with no sink for its carbon": [0.015, 0.0063, 0, 0, 0, 0, 0], "Rh from the precursor alone, if its residues can form solids, and its carbon graphite, with no barrier": [0.026, 0.0074, 0, 0, 0, 0, 0], "still_changing_in_the_last_cycle": "100 to 125 and 225 °C", "earlier_cycles_that_did_grow_where_the_last_doesn't,_if_ten_or_more": {"125 °C": 33, "150 °C": 21, "175 °C": 15, "200 °C": 20}, "C left in broken ligands by its first dose": [6.9, 7.1, 8.1, 12, 12, 7.8, 7.6], "at_200_°C_where_the_cycles_give_no_growth": {"left_on_each_nm2": {"O*": 7.7, "CH3C*": 2.5, "CH*": 2.4, "CC(CF3)O*": 0.92}, "most_limiting_step": "OH* + C* → COH*, in the dose and purge of H2O. Its barrier on the bare face is 1.38 eV. Made ten times faster both ways, it raises the growth a few cycles later from 0.079 to 0.31, the most of 24 tried that pile up no residue. Over the last 20 of 200 more cycles the mean growth is 0.27 with that haste, and 0.077 without."}}, "optB88-vdW": {"outcomes": {"50 to 175 °C": "no growth of Rh, with solid C favoured", "200 to 275 °C": "self-limited growth, with solid C favoured", "300 to 650 °C": "self-limited growth"}, "°C": [100, 150, 200, 250, 300, 350, 400], "Rh in a cycle": [0.015, 0, 0.28, 1.6, 3.2, 3.0, 2.8], "Rh from the precursor alone, with no sink for its carbon": [0, 0, 0, 0, 0, 0, 0], "Rh from the precursor alone, if its residues can form solids, and its carbon graphite, with no barrier": [0.0059, 0, 0, 0, 0, 0, 0], "still_changing_in_the_last_cycle": "100 °C", "earlier_cycles_that_did_grow_where_the_last_doesn't,_if_ten_or_more": {"125 °C": 12}, "C left in broken ligands by its first dose": [6.5, 8.0, 11, 11, 7.4, 7.2, 7.1], "at_175_°C_where_the_cycles_give_no_growth": {"left_on_each_nm2": {"O*": 8.0, "CC(CF3)O*": 3.7, "CH*": 0.44, "CF*": 0.097}, "most_limiting_step": "OH* + C* → COH*, in the dose and purge of H2O. Its barrier on the bare face is 1.16 eV. Made ten times faster both ways, it raises the growth a few cycles later from 0.028 to 0.23, the most of 24 tried that pile up no residue. Over the last 20 of 200 more cycles the mean growth is 0.1 with that haste, and 0.028 without."}}, "RPBE": {"outcomes": {"50 to 275 °C": "no growth of Rh, with solid C favoured", "300 °C": "self-limited growth, with solid C favoured", "325 to 650 °C": "self-limited growth"}, "°C": [100, 150, 200, 250, 300, 350, 400], "Rh in a cycle": [0, 0.0087, 0, 0.022, 0.2, 0.51, 0.47], "Rh from the precursor alone, with no sink for its carbon": [0, 0, 0, 0, 0, 0, 0], "Rh from the precursor alone, if its residues can form solids, and its carbon graphite, with no barrier": [0, 0, 0, 0, 0, 0, 0], "C left in broken ligands by its first dose": [0.51, 0.56, 0.65, 1.6, 1.7, 1.5, 1.4], "at_275_°C_where_the_cycles_give_no_growth": {"left_on_each_nm2": {"O*": 4.0, "C*": 1.1, "CF*": 0.27}, "most_limiting_step": "C* + O* → CO*, in the dose and purge of H2O. Its barrier on the bare face is 1.80 eV. Made ten times faster both ways, it raises the growth a few cycles later from 0.065 to 0.17, the most of 27 tried that pile up no residue. Over the last 20 of 200 more cycles the mean growth is 0.17 with that haste, and 0.065 without."}}, "rev-vdW-DF2, if every adsorbate crowds every other": {"50 to 375 °C": "no growth of Rh, with solid C favoured", "400 to 450 °C": "no growth of Rh", "475 to 650 °C": "self-limited growth"}}, "one_simulated_cycle": {"about": "Cycle 3 of rev-vdW-DF2's simulation at 350 °C, on each nm². Only the largest amounts are given.", "doses": [{"dose": "Rh(hfac)(CO)2", "gases_given_off_less_taken_up": {"CO(g)": 5.9, "CO2(g)": 4.6, "Rh(hfac)(CO)2(g)": -3.2, "CF3CHO(g)": 2.2, "H2(g)": 0.31, "HF(g)": 0.12, "H2O(g)": 0.1}, "left_after_its_purge": {"CF*": 5.8, "O*": 3.3, "F*": 1.9, "CF3*": 1.5}}, {"dose": "H2O", "gases_given_off_less_taken_up": {"H2O(g)": -19, "H2(g)": 13, "HF(g)": 12, "CO2(g)": 7.3, "CO(g)": 0.0088}, "left_after_its_purge": {"O*": 8.1}}]}, "simulated_window_up_to_400_°C": {"rev-vdW-DF2": "275 to 400 °C", "r²SCAN+rVV10": "325 to 400 °C", "optB88-vdW": "300 to 400 °C", "RPBE": "325 to 400 °C", "agreement": "All have one, and share 325 to 400 °C.", "rev-vdW-DF2, if every adsorbate crowds every other": "none", "what the precursor's own deposition leaves of each window if its carbon can also become graphite with no barrier": {"rev-vdW-DF2": "275 to 400 °C", "r²SCAN+rVV10": "325 to 400 °C", "optB88-vdW": "300 to 400 °C", "RPBE": "325 to 400 °C"}, "caveat": "Within rev-vdW-DF2's window, a long dose of the precursor by itself favours solid RhF3. It might go on decomposing on that solid, which the model can't show, so a real window may end far lower.", "solids_within_a_cycle": "At 350 °C rev-vdW-DF2 favours solid RhF3 after Rh(hfac)(CO)2, by 0.03 eV an atom. The model keeps such atoms on top, for another dose to remove, so a real film may be less pure, or that solid.", "self-limited growth, without the window's other conditions": {"rev-vdW-DF2": "200 to 400 °C", "r²SCAN+rVV10": "225 and 275 to 400 °C", "optB88-vdW": "200 to 400 °C", "RPBE": "300 to 400 °C"}}}